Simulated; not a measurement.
{"formula": "BiGeTe3", "space_group": "C2/m", "property": "band gap", "method": {"name": "HSE06, without phonons or spin–orbit coupling, but for the values that name the coupling", "program": "dft"}, "notes": ["HSE06's band edges were sought on its k-mesh, at points where the ground state's bands lie at or near their edges, and where its own levels pointed to a narrower gap. So a place that symmetry doesn't fix is usually taken from those bands, and is only rough.", "The change that spin–orbit coupling makes to the gap is from HSE06 made self-consistent with it.", "In our tests on 16 gaps under 4 eV, HSE06 with the coupling was 0.2 eV narrower than measured on average, and it can be 1 eV narrower in an ionic crystal.", "Coordinates of k are in the reciprocal axes of the conventional cell."], "caution": "Some of these results are doubtful; see the notes after them.", "values": {"band_gap_eV": 0.16, "gap_type": "indirect", "valence_top_at": "near k = (0.81, 0.13, −0.37)", "conduction_bottom_at": "near k = (0.44, 0, 0.44)", "least_direct_gap_eV": 0.2, "least_direct_gap_at": "near k = (0.19, 0, 0.45)", "band_gap_with_spin_orbit_eV": 0.0}, "structure": {"cell": {"a": 24.239, "b": 4.328, "c": 6.132, "beta": 93.43}, "sites": [["Bi", "4i", 0.1145, 0, 0.1841], ["Ge", "4i", 0.3049, 0, 0.2999], ["Te", "4i", 0.1154, 0, 0.6958], ["Te", "4i", 0.2918, 0, 0.7552], ["Te", "4i", 0.4795, 0, 0.7852]], "relaxed_in": "r²SCAN+rVV10", "starting_structure": "a calculated one from the Alexandria database"}, "ground_state": {"method": "r²SCAN+rVV10", "program": "dft", "energy_above_hull_meV_per_atom": 86, "band_gap_eV": 0.0, "band_gap_with_spin_orbit_eV": 0.0, "magnetic_order": "none"}, "notes_on_the_results": {"notes": ["At their nearest, the two edges' k-points lie 0.28 Å⁻¹ apart.", "With the coupling, any gap is under 0.05 eV.", "The remaining notes are on the crystal's structure and ground state.", "The crystal lies 86 meV per atom above another structure of this formula, one built by analogy with a form of SnGeTe₃, in space group P-31m.", "The ground state's bands, in r²SCAN+rVV10, touch or overlap only slightly, and that functional can close a real gap.", "Spin–orbit coupling takes the ground state's density of states at the Fermi level from 0.05 to 0.08 per eV per atom."], "on_the_method": {"known_error": "In our tests on 27 semiconductors to which it gave under 1 eV, HSE06 missed the measured gap by 0.2 eV on average."}}, "run_times": {"this_property": ["HSE06 single point with band energies, 14 runs (10 atoms): from 24 s (15 k-points, bands at 11 k-points) to 65 s (64 k-points, bands at 11 k-points) on 16 vCPUs (AMD EPYC), summing to 9.2 min.", "HSE06+SOC single point with band energies (10 atoms, 30 k-points, bands at 4 k-points): 2.3 min on 32 vCPUs (AMD EPYC).", "Together these used 3.7 vCPU-hours."]}}